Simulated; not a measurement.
{"formula": "Ni2Sc2O7", "space_group": "Fd-3m", "property": "point defect", "of": {"defect": "Cl on O's site", "site": ["O", "48f", 0.335, 0.125, 0.125]}, "method": {"name": "HSE06 supercell at one k-point, with the atoms held where r²SCAN left them after a search in PBEsol, and corrected for its size", "program": "VASP 6.6.1, with our DFT code for the band gap and the permittivities, and pydefect 0.10.1 for the correction"}, "notes": ["Only the nearest neighbours are listed, so longer bonds may be left out. The host's Ni may turn high-spin beside a defect, which wasn't sought, so lower states may have been missed."], "caution": "Some of these results are doubtful; see the notes after them.", "values": {"host_band_gap_eV": 2.0, "stable_charges": [1, 0], "further_charges_may_be_stable": true, "transition_levels": [{"charges": "+1/0", "above_valence_band_eV": null, "below_conduction_band_eV": null}]}, "structure": {"origin_choice": 2, "cell": {"a": 9.449}, "sites": [["Ni", "16c", 0, 0, 0], ["Sc", "16d", 0.5, 0.5, 0.5], ["O", "8b", 0.375, 0.375, 0.375], ["O", "48f", 0.335, 0.125, 0.125]], "relaxed_in": "r²SCAN", "starting_structure": "a guess, made by putting other elements into another crystal's structure, and relaxing or resizing it with learned potentials"}, "ground_state": {"method": "r²SCAN", "program": "our DFT code", "energy_above_hull_meV_per_atom": 0, "magnetic_order": "none"}, "notes_on_the_results": {"notes": ["Charges from +1 to −1 were calculated, in a supercell of 88 atoms whose images lie 9.4 Å apart. There, at one mean-value k-point, away from Γ, VASP relaxed ten defect structures with PBEsol, and then, with r²SCAN, the best at each charge that the defect held. A relaxation stops, often at its first step in the second functional, once it is predicted to gain under 4 meV more in the first or 8 meV in the second, and that gain is counted. One that runs out of steps may have up to 50 meV left. The size correction (after Kumagai and Oba) uses a static permittivity of 22. Of two sites it is on the one that is lowest at a charge of +1, by 2.30 eV in PBEsol. Its other charges were started only there, and on another site its levels may differ.", "VASP then ran HSE06 on two of the defect's structures and on the perfect cell, with the atoms held. Those are the states that were stable in r²SCAN or might become so, and the hybrid hasn't tested any other charge. The valence-band top is the perfect cell's highest level, moved by r²SCAN's step from its k-point to the true top, and the gap of 2.0 eV is HSE06's by our DFT code.", "A carrier is widely spread in the hybrid. In so small a cell its exchange with itself and the size correction then make its level too deep, so that isn't settled.", "As the Fermi level rises through the gap, the defect's charge goes from +1 to 0. (+1/0) isn't settled, and came out 1.71 eV above the valence-band top and 0.29 eV below the conduction-band bottom. No negative state was found to be stable in the gap.", "Counting from the valence-band top, the study from r²SCAN's energies, in the same gap, has (+1/0) shallow, about 0.032 eV from the conduction-band bottom by a hydrogen-like model.", "At a charge of +1, it has 2 Ni at 2.04 Å, 2 O at 2.48 Å and 2 Sc at 2.59 Å, where O had 2 Ni at 1.85 Å, 2 Sc at 2.29 Å and 2 O at 2.42 Å. At a charge of 0, with one unpaired electron and 47% of the atoms' spin on three Ni, it has 2 Ni at 2.04 Å, 2 O at 2.49 Å and 2 Sc at 2.59 Å, where O had 2 Ni at 1.85 Å, 2 Sc at 2.29 Å and 2 O at 2.42 Å.", "At a charge of 0, HSE06 leaves a force of 0.8 eV/Å, net of any in the perfect cell, on an atom, so that state might gain up to some tenths of an eV by relaxing. At a charge of 0 a carrier has a wide orbital, which in so small a cell gains up to 0.16 eV too much by exchange with itself, so it may be bound that much less.", "At a charge of −1 the extra electrons spread widely from each of the search's usual starting structures that settled in PBEsol, whose conduction band lies too low. So three distorted starting structures were relaxed again at a k-point where that band lies 0.27 eV higher. None gave a settled structure with those electrons localised in the gap. A DX centre isn't ruled out.", "The remaining notes are on the crystal's structure and ground state.", "At its size, the gap in r²SCAN is typically 20 to 40% too narrow, by our tests, and can be under half the real one."], "on_the_method": {"known_error": "Twenty donors' levels were 0.13 eV from measured ones on average, but the eight deeper than 0.1 eV were 0.3 off and the worst 1.2."}}, "run_times": {"this_property": ["Our DFT code, r²SCAN single point (22 atoms, 4×4×4 k-mesh): 8 s on 4 vCPUs (Intel Xeon).", "Our DFT code, HSE06 single point (22 atoms, 4×4×4 k-mesh): 49 s on 16 vCPUs (Intel Xeon).", "Our DFT code, r²SCAN single point with band energies (22 atoms, 5×5×5 k-mesh, bands at 4 k-points): 10 s on 4 vCPUs (Intel Xeon).", "Our DFT code, r²SCAN DFPT Γ-point phonons, permittivity and Born charges with their ground state (22 atoms, 5×5×5 k-mesh, further k-points of its own for the field's response): 97 s on 16 vCPUs (Intel Xeon).", "pydefect, finite-size charge corrections, 10 runs: 2 to 4 s each on 4 vCPUs, summing to 22 s.", "Its runs, timed or not, include those on the perfect crystal, and the semilocal search for the defect's structures."]}}